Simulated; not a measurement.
{"formula": "La2SbTe", "space_group": "R-3m", "property": "plasma frequency and Fermi velocity", "method": {"name": "r²SCAN+rVV10", "program": "The DFT code and BoltzTraP2 26.3.1", "known_error": "In our tests on 28 metals, its plasma frequencies missed the measured ones by 13% in the median and were mostly too high, most of all in the magnets Fe and FeSn, at 1.7 and 2.6 times the measured."}, "notes": ["BoltzTraP2 interpolated the bands from 396 irreducible k-points. The sums over the Fermi surface are at 300 K, without spin–orbit coupling. The plasma frequency is Drude's, unscreened. All electrons are taken to have one mean free path λ, which isn't calculated. Correlations that make electrons heavier are left out."], "values": {"plasma_frequency_eV": 3.86, "rms_fermi_velocity_1e5_m_per_s": 6.63, "resistivity_times_mean_free_path_1e-16_ohm_m2": 22.6, "lowest_plasma_frequency_eV": 3.79, "highest_plasma_frequency_eV": 3.99, "resistivity_times_mean_free_path_along_best_axis_1e-16_ohm_m2": 21.0, "resistivity_times_mean_free_path_along_worst_axis_1e-16_ohm_m2": 23.5}, "structure": {"cell": {"a": 4.596, "c": 22.504}, "sites": [["La", "6c", 0, 0, 0.2528], ["Sb", "3a", 0, 0, 0], ["Te", "3b", 0, 0, 0.5]], "relaxed_in": "r²SCAN+rVV10", "starting_structure": "a calculated one from the Alexandria database"}, "ground_state": {"method": "r²SCAN+rVV10", "program": "dft", "energy_above_hull_meV_per_atom": 0, "magnetic_order": "none"}, "notes_on_the_results": {"notes": ["The plasma frequency is 3.79 eV in the ab plane and 3.99 along c, with a root mean square of 3.86. On their own k-mesh, these sums have 0.44 states per eV and atom at the Fermi level.", "The resistivity times λ is 23.5 × 10⁻¹⁶ Ω m² in the ab plane and 21.0 along c, with a harmonic mean of 22.6."]}, "run_times": {"this_property": ["r²SCAN+rVV10 single point with band energies, 2 runs (4 atoms, 392 k-points): 11 s (bands at 58 k-points) and 19 s (bands at 144 k-points) on 4 vCPUs (AMD EPYC).", "r²SCAN+rVV10 single point with band energies, 3 runs (4 atoms, 392 k-points): from 8 s to 13 s (both of those: bands at 320 k-points) on 16 vCPUs (AMD EPYC), summing to 34 s.", "BoltzTraP2, band interpolation and Boltzmann transport, 3 runs (4 atoms, 3 bands): from 4 s (58 irreducible k-points) to 6 s (396 irreducible k-points) on 4 vCPUs (Intel Xeon), summing to 14 s.", "Together these used 12 vCPU-minutes."]}}